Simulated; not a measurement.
{"formula": "Sc2Ni2Sn", "space_group": "Cmmm", "property": "Mössbauer parameters", "of": {"nucleus": "119Sn"}, "method": {"name": "r²SCAN", "program": "dft", "known_error": "In our tests its isomer shifts missed 27 measured ones by 0.12 mm/s on average, and its splittings were typically a quarter off, and too large for tin(II)."}, "notes": ["The parameters are for atoms at rest. Velocities are for the γ ray of 23.87 keV. The splitting has the sign of eQVzz, for the excited level's tabulated quadrupole moment Q of −132 mb (Stone, IAEA, INDC(NDS)-0833, 2021).", "The isomer shift is against CaSnO₃ or SnO₂, from the density at the nucleus by a straight line that is fitted to the measured shifts of 27 sites. How well it ranks similar crystals hasn't been tested.", "Spin–orbit coupling is left out, which can move the gradients at and beside Sn. In our tests it moved some heavy elements' by next to nothing, and Bi's in Bi₂Se₃ by over half."], "values": {"sites": {"Sn": {"isomer_shift_mm_per_s": 1.8, "quadrupole_splitting_mm_per_s": 1.59, "Vzz_1e21_V_per_m2": -17.6, "asymmetry": 0.74, "Vzz_axis": "along b (towards a neighbouring Ni)"}}}, "structure": {"cell": {"a": 3.893, "b": 13.369, "c": 3.329}, "sites": [["Sc", "4i", 0, 0.1401, 0], ["Ni", "4j", 0, 0.3044, 0.5], ["Sn", "2c", 0.5, 0, 0.5]], "relaxed_in": "r²SCAN", "starting_structure": "a calculated one from the Alexandria database"}, "ground_state": {"method": "r²SCAN", "program": "dft", "energy_above_hull_meV_per_atom": 20, "magnetic_order": "none"}, "notes_on_the_results": {"notes": ["By Löwdin's projections, Sn's valence shell holds 1.47 s and 3.25 p electrons, of which the p orbital along the axis of Vzz holds 1.20 electrons, and the two across it 1.02 each on average. These counts move charge from anions to cations, so they compare only between sites with like neighbours, and to about 0.03 electron. In our tests an imbalance of under 0.2 electron followed the gradient poorly. In a few test crystals an s electron was worth about +3.6 mm/s of shift, and a p electron −0.4.", "The remaining notes are on the crystal's structure and ground state.", "Another structure of this formula, a measured one (COD 1539766) in space group P4/mbm, lies 7 meV per atom below the crystal."]}, "run_times": {"this_property": ["r²SCAN single point with electric field gradients (5 atoms, 4,608 k-points): 20 s on 16 vCPUs (Intel Xeon).", "r²SCAN single point with electric field gradients (5 atoms, 2,160 k-points): 48 s on 4 vCPUs (Intel Xeon).", "r²SCAN single point (5 atoms, 1,080 k-points): 44 s on 4 vCPUs (Intel Xeon).", "Together these used 11 vCPU-minutes."]}}